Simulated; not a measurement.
{"property": "hyperfine couplings of a paramagnetic defect, as ESR and ENDOR would see them", "host": "zinc-blende GaP", "formula": "GaP", "defect": "Te on a site of P next to a vacancy of Ga", "symbol": "Te_P–v_Ga", "charge": 0, "spin_S": "1", "method": "Every coupling is calculated by DFT, and not measured, in the plane-wave PAW program VASP 6.6.1 (a patched build), with the tensors as in Szász, Hornos, Marsman and Gali (Phys. Rev. B 88, 075202). Each is under its method's name: the screened hybrid HSE06; DD-PBE0, an unscreened hybrid with a share of 1/ε∞ = 0.107 of exact exchange (with ε∞ from r²SCAN in our DFT code); the meta-GGA r²SCAN; or the GGA PBEsol. With less exact exchange a trapped carrier tends to spread further. The cell has 216 sites, on r²SCAN's lattice from our DFT code, with one mean-value k-point, a cutoff of 280 eV and the PAW files Ga_GW, P_GW and Te_GW. The starting structure and the spin came from an earlier search over sites, shapes and spins, in r²SCAN and HSE06 in our DFT code. HSE06 relaxed it at that spin, aiming at forces under 0.05 eV/Å. Each method was then made self-consistent at that one structure and spin, from HSE06's orbitals. To show the one k-point's error, which is probably smaller in the hybrids, PBEsol was also run on a 2×2×2 Monkhorst–Pack mesh. It leaves out the frozen core's polarisation at Ga, P and Te. No quadrupole coupling is given for Ga, as the field gradient there depends too much on the PAW file or on spin–orbit coupling. The calculation is scalar-relativistic, with no spin–orbit coupling, and so has no g shift and no orbital term. It has no vibrations either. Nuclear spins, moments and abundances are from EasySpin's table, after Stone (IAEA INDC(NDS)-0658 and 0650).", "lab_check": "For nuclei other than transition-metal guests' own, the method passed its check against 73 measured couplings of 45 centres: HSE06's median error in a coupling's size was 7%, with 65 within 30%. DD-PBE0's was 7%, r²SCAN's 10% and PBEsol's 19%. HSE06's median error in 16 measured quadrupole couplings' sizes was 8%, and 58 of 71 centres had the point group of their source's model. Signs weren't checked, and many of the measured values were read from abstracts or from others' tables. Another 8 measured centres have no finished calculation.", "known_error": "In tests in HSE06 on a few centres, the largest coupling of the atom with the most spin changed by up to 7% in a cell twice as large (5 centres, in SiC, AlN, Si₃N₄ and HfO₂), by up to 3% with a higher cutoff and finer grids (9 centres), and by under 1% when relaxed further (10). In the first two of those tests, weaker couplings changed by up to 11% and 6%. All of those were at the Γ point. For five more centres in smaller cells of InGaZnO₄, In₂O₃ and ZnO, three of them at a mean-value point, the higher cutoff and finer grids changed none by over 4%. In narrower gaps the spin reaches further, and the errors are larger: for Se⁺ in Si, in PBEsol, 512 sites on a mesh changed the nearest Si's coupling by about 20%, and a weaker one by over a factor of two. Each PAW file was tested on a few small radicals or free ions, against all-electron X2C in PySCF in the same functional, with the coupling's operator by our own code. Each isotope below has VASP's error in a for the worst test with s-like spin, and for the worst with pure p or d spin, whose a comes from polarisation alone, where there was such a test. Those errors are percentages of the all-electron HSE06 value, and a positive one lies on the side away from zero. With p or d spin, much of r²SCAN's and PBEsol's difference from HSE06 in a is this error in the core's treatment, so b and the atoms' spins compare the functionals more fairly. The field gradients weren't tested in that way. Quadrupole couplings of B, Zn, Ga, Ge and In may be somewhat off. Searching 61 defects again, with three times the random moves, found a lower state at 7 of their 183 stable charges (4%).", "definitions": "Couplings are for H = S·A·I, with the state's whole spin S, and include the sign of the isotope's magnetic moment. The isotropic part a is the contact term. The axial part b is half of the dipolar principal value of largest size, so an axial tensor has a + 2b along its axis and a − b across it. At g = 2, 28.0 MHz splits a line by 1 mT. Vzz is the electric field gradient's principal value of largest size, and η is |Vxx − Vyy|/|Vzz|. In the methods other than HSE06, b and Vzz are from the principal values whose axes lie nearest to HSE06's. An atom's spin is the net spin, in electrons, of all the space that is nearer to it than to any other atom, so a vacancy's is shared among its neighbours. The parts by angular momentum are those within its PAW sphere, which misses much of a diffuse orbital and can take in some of a neighbour's. Places are in Å from the defect's middle. They and the axes are in the Cartesian frame of the primitive cell below. A small v is a vacancy.", "notes": ["Another state, with Sz = 0, was relaxed too, and in HSE06 lies 0.05 eV above this one. That one has opposed spins, and so is a mixture of spin states, whose own energies usually lie further apart."], "structure_in_HSE06": {"in_words": "One Te lies 0.34 Å from a 4-fold site of P, with 3 Ga at 2.62 Å. A 4-fold site of Ga is empty, 2.02 Å from the Te.", "atoms_as_element_x_y_z_spin": ["Te -0.58 0.58 -0.59 0.02", "P 1.92 0.70 1.92 0.44", "P -0.70 -1.92 1.93 0.44", "P 1.93 -1.92 -0.71 0.44", "Ga -2.22 -0.65 -2.22 0.01", "Ga 0.65 2.22 -2.22 0.01", "Ga -2.22 2.22 0.65 0.01"]}, "spin_on_all_atoms_by_element": {"HSE06": {"Ga": 0.16, "P": 1.82, "Te": 0.02}, "DD-PBE0": {"Ga": 0.19, "P": 1.78, "Te": 0.02}, "r²SCAN": {"Ga": 0.16, "P": 1.82, "Te": 0.02}, "PBEsol": {"Ga": 0.24, "P": 1.74, "Te": 0.03}, "PBEsol on the mesh": {"Ga": 0.25, "P": 1.71, "Te": 0.04}}, "isotopes": {"¹²⁵Te": {"I": "1/2", "γ/2π_MHz/T": -13.545, "natural_abundance_percent": 7.07, "tests_on_radicals": {"with s-like spin": {"all_electron_a_in_HSE06_MHz": -3150, "VASP's_error_percent": {"HSE06": -4, "r²SCAN": -17, "PBEsol": 0}}, "with pure p spin": {"all_electron_a_in_HSE06_MHz": 307, "VASP's_error_percent": {"HSE06": 92, "r²SCAN": 212, "PBEsol": 50}}, "VASP's_error_in_b_in_HSE06_percent": 3}}, "³¹P": {"I": "1/2", "γ/2π_MHz/T": 17.251, "natural_abundance_percent": 100.0, "tests_on_radicals": {"with s-like spin": {"all_electron_a_in_HSE06_MHz": 1159, "VASP's_error_percent": {"HSE06": 2, "r²SCAN": -4, "PBEsol": 3}}, "with pure p spin": {"all_electron_a_in_HSE06_MHz": 131, "VASP's_error_percent": {"HSE06": 14, "r²SCAN": -21, "PBEsol": 31}}, "VASP's_error_in_b_in_HSE06_percent": -1}}, "⁶⁹Ga": {"I": "3/2", "γ/2π_MHz/T": 10.248, "Q_barn": 0.171, "natural_abundance_percent": 60.108, "tests_on_radicals": {"with s-like spin": {"all_electron_a_in_HSE06_MHz": 1783, "VASP's_error_percent": {"HSE06": 1, "r²SCAN": -4, "PBEsol": 1}}, "with pure p spin": {"all_electron_a_in_HSE06_MHz": -310, "VASP's_error_percent": {"HSE06": 6, "r²SCAN": 39, "PBEsol": 2}}, "VASP's_error_in_b_in_HSE06_percent": 3}}}, "about_the_shells": "No symmetry was imposed on the runs. The approximate point group has those of the crystal's operations that keep the nearby atoms within 0.07 Å (0.2 Å in a flexible network, if its bonds match), and the main spins and their couplings within 15%, in HSE06 or on a mesh if one was run. Spins and tensors are averaged over it, since the supercell and its k-point often have less symmetry than the defect. Where they split like nuclei by more than that, the group found is too low. A shell is the nuclei of one element that lie about as far from the defect's middle and whose principal values match within about 5% of the largest, by symmetry or by chance. Its values are their mean, and its place, neighbours and axis are those of one of them. Only the defect's own atoms, those with the most spin and the most strongly coupled are given, and none that lies nearly as close to the defect's image in the next cell. The values are for one frozen structure, whose spin can be gathered on fewer atoms than ESR finds. A real centre that hops or tunnels between like distortions shows their average, and one on another of the host's sites may differ.", "approximate_point_group": "C3v", "shells": [{"nucleus": "¹²⁵Te", "count": 1, "role": "the defect's own", "caution": "Some of these results are doubtful; see the notes after them.", "place_Å": "-0.58 0.58 -0.59", "from_the_nearest_atom_with_the_most_spin_Å": 3.54, "neighbours": "3 Ga at 2.62 Å", "spin_on_each_atom": {"HSE06": 0.021, "DD-PBE0": 0.024, "r²SCAN": 0.021, "PBEsol": 0.028, "PBEsol on the mesh": 0.04}, "spin_in_its_sphere_in_HSE06": {"s": -0.001, "p": 0.012, "d": 0.005}, "isotropic_a_MHz": {"HSE06": 68.9, "DD-PBE0": 52.0, "r²SCAN": 19.2, "PBEsol": 40.0, "PBEsol on the mesh": 14.6}, "axial_b_MHz": {"HSE06": 3.17, "DD-PBE0": 5.2, "r²SCAN": 4.92, "PBEsol": 6.96, "PBEsol on the mesh": 0.5}, "principal_values_in_HSE06_MHz": [75.3, 65.8, 65.8], "axis_of_b_in_HSE06": "0.58 -0.58 0.58", "notes_on_the_results": {"caution": ["Between the one k-point and the mesh, PBEsol differs by over a third in this shell's largest hyperfine coupling, so every method is rough there."]}}, {"nucleus": "³¹P", "count": 3, "role": "the one with the most spin in HSE06", "place_Å": "1.93 -1.92 -0.71", "neighbours": "3 Ga at 2.34 to 2.36 Å", "spin_on_each_atom": {"HSE06": 0.443, "DD-PBE0": 0.4, "r²SCAN": 0.407, "PBEsol": 0.337, "PBEsol on the mesh": 0.34}, "spin_in_its_sphere_in_HSE06": {"s": 0.024, "p": 0.238, "d": -0.001}, "isotropic_a_MHz": {"HSE06": 212, "DD-PBE0": 177, "r²SCAN": 217, "PBEsol": 160, "PBEsol on the mesh": 164}, "axial_b_MHz": {"HSE06": 74.6, "DD-PBE0": 66.7, "r²SCAN": 66.8, "PBEsol": 54.5, "PBEsol on the mesh": 54.7}, "principal_values_in_HSE06_MHz": [361, 139, 136], "axis_of_b_in_HSE06": "-0.55 0.55 0.63"}, {"nucleus": "³¹P", "count": 6, "place_Å": "4.66 -1.94 -3.49", "from_the_nearest_atom_with_the_most_spin_Å": 3.9, "neighbours": "4 Ga at 2.36 to 2.38 Å", "spin_on_each_atom": {"HSE06": 0.04, "DD-PBE0": 0.042, "r²SCAN": 0.043, "PBEsol": 0.042, "PBEsol on the mesh": 0.038}, "spin_in_its_sphere_in_HSE06": {"s": 0.002, "p": 0.025}, "isotropic_a_MHz": {"HSE06": 13.7, "DD-PBE0": 11.8, "r²SCAN": 17.7, "PBEsol": 12.4, "PBEsol on the mesh": 14.4}, "axial_b_MHz": {"HSE06": 8.35, "DD-PBE0": 8.58, "r²SCAN": 8.51, "PBEsol": 8.33, "PBEsol on the mesh": 7.39}, "principal_values_in_HSE06_MHz": [30.4, 5.46, 5.15], "axis_of_b_in_HSE06": "-0.64 0.36 0.68"}, {"nucleus": "⁶⁹Ga", "count": 3, "place_Å": "3.30 -3.30 0.59", "from_the_nearest_atom_with_the_most_spin_Å": 2.34, "neighbours": "4 P at 2.34 to 2.37 Å", "spin_on_each_atom": {"HSE06": 0.004, "DD-PBE0": 0.005, "r²SCAN": 0.003, "PBEsol": 0.007, "PBEsol on the mesh": 0.008}, "spin_in_its_sphere_in_HSE06": {"s": -0.003, "p": -0.003, "d": 0.007}, "isotropic_a_MHz": {"HSE06": -24.5, "DD-PBE0": -19.2, "r²SCAN": -21.6, "PBEsol": -13.0, "PBEsol on the mesh": -12.6}, "axial_b_MHz": {"HSE06": 0.71, "DD-PBE0": 0.76, "r²SCAN": 0.62, "PBEsol": 0.74, "PBEsol on the mesh": 0.92}, "principal_values_in_HSE06_MHz": [-25.8, -24.6, -23.1]}, {"nucleus": "³¹P", "count": 3, "place_Å": "4.67 0.77 4.68", "from_the_nearest_atom_with_the_most_spin_Å": 3.9, "neighbours": "4 Ga at 2.36 to 2.37 Å", "spin_on_each_atom": {"HSE06": 0.028, "DD-PBE0": 0.03, "r²SCAN": 0.031, "PBEsol": 0.031, "PBEsol on the mesh": 0.033}, "spin_in_its_sphere_in_HSE06": {"s": 0.001, "p": 0.018}, "isotropic_a_MHz": {"HSE06": 9.07, "DD-PBE0": 8.43, "r²SCAN": 12.1, "PBEsol": 9.36, "PBEsol on the mesh": 10.6}, "axial_b_MHz": {"HSE06": 5.93, "DD-PBE0": 6.19, "r²SCAN": 6.17, "PBEsol": 6.1, "PBEsol on the mesh": 6.37}, "principal_values_in_HSE06_MHz": [20.9, 3.25, 3.03], "axis_of_b_in_HSE06": "0.63 0.45 0.63"}, {"nucleus": "⁶⁹Ga", "count": 6, "place_Å": "3.28 2.09 0.60", "from_the_nearest_atom_with_the_most_spin_Å": 2.36, "neighbours": "4 P at 2.36 to 2.38 Å", "spin_on_each_atom": {"HSE06": 0.015, "DD-PBE0": 0.016, "r²SCAN": 0.013, "PBEsol": 0.017, "PBEsol on the mesh": 0.017}, "spin_in_its_sphere_in_HSE06": {"s": -0.002, "p": 0.007, "d": 0.009}, "isotropic_a_MHz": {"HSE06": -16.0, "DD-PBE0": -12.7, "r²SCAN": -14.1, "PBEsol": -6.67, "PBEsol on the mesh": -4.08}, "axial_b_MHz": {"HSE06": 2.85, "DD-PBE0": 2.75, "r²SCAN": 2.54, "PBEsol": 2.56, "PBEsol on the mesh": 2.39}, "principal_values_in_HSE06_MHz": [-19.6, -18.2, -10.3], "axis_of_b_in_HSE06": "0.58 0.61 -0.54"}, {"nucleus": "⁶⁹Ga", "count": 3, "place_Å": "3.31 4.86 3.31", "from_the_nearest_atom_with_the_most_spin_Å": 4.6, "neighbours": "4 P at 2.36 Å", "spin_on_each_atom": {"HSE06": -0.001, "DD-PBE0": -0.001, "r²SCAN": -0.002, "PBEsol": 0.0, "PBEsol on the mesh": 0.0}, "spin_in_its_sphere_in_HSE06": {"s": -0.001, "p": -0.002, "d": 0.001}, "isotropic_a_MHz": {"HSE06": -5.28, "DD-PBE0": -5.07, "r²SCAN": -5.8, "PBEsol": -4.64, "PBEsol on the mesh": -4.18}, "axial_b_MHz": {"HSE06": -0.13, "DD-PBE0": -0.13, "r²SCAN": -0.19, "PBEsol": -0.12, "PBEsol on the mesh": -0.12}, "principal_values_in_HSE06_MHz": [-5.55, -5.23, -5.07], "axis_of_b_in_HSE06": "-0.71 0.00 0.71"}, {"nucleus": "⁶⁹Ga", "count": 6, "place_Å": "-2.14 -6.03 3.31", "from_the_nearest_atom_with_the_most_spin_Å": 4.56, "neighbours": "4 P at 2.36 Å", "spin_on_each_atom": {"HSE06": -0.001, "DD-PBE0": -0.001, "r²SCAN": -0.001, "PBEsol": 0.0, "PBEsol on the mesh": 0.0}, "spin_in_its_sphere_in_HSE06": {"s": -0.001, "p": -0.002, "d": 0.001}, "isotropic_a_MHz": {"HSE06": -4.46, "DD-PBE0": -4.33, "r²SCAN": -4.95, "PBEsol": -4.05, "PBEsol on the mesh": -3.81}, "axial_b_MHz": {"HSE06": -0.12, "DD-PBE0": -0.12, "r²SCAN": -0.18, "PBEsol": -0.14, "PBEsol on the mesh": -0.12}, "principal_values_in_HSE06_MHz": [-4.7, -4.43, -4.26], "axis_of_b_in_HSE06": "0.73 -0.07 0.68"}], "zero_field_splitting": {"about": "It's for H = D(Sz² − S(S+1)/3) + E(Sx² − Sy²), and has only the electrons' magnetic dipole interaction, in one spin-polarised determinant. That leaves out spin–orbit coupling, which matters beside heavier atoms, or where two spins share one atom or a diatomic. It isn't corrected for spin contamination, which can change it by tens of per cent. A D or an E under about 150 MHz can be wholly the supercell's, and where E is near D/3, D's sign means little. Unless symmetry makes it zero, a small E beside a large D is rough, and is given only as a bound. It missed its check against 8 measured centres in diamond, SiC and h-BN: HSE06's median error in D's size was 42%, with 6 too large, and PBEsol's was 23%.", "D_MHz": {"HSE06": 773, "DD-PBE0": 691, "r²SCAN": 712, "PBEsol": 594}, "size_of_E_MHz": {"HSE06": 0, "DD-PBE0": 0, "r²SCAN": 0, "PBEsol": 0}, "axis_in_HSE06": "0.58 -0.58 0.58"}, "agreement_between_methods": {"about": "Each is against HSE06. The overlap is 1 − Σ|s − s′|/Σ(|s| + |s′|) over all atoms, and is 1 where their spins are the same. The counts and the mean are over the shells above that have a principal value of 5 MHz or more in HSE06, and the mean is of the changes' sizes, in the principal value whose axis lies nearest to that of HSE06's largest.", "DD-PBE0": {"overlap_of_the_atoms'_spins": 0.94, "shells_with_the_same_sign_of_a": "7 of 7", "same_strongest_shell": true, "mean_change_in_the_largest_principal_value_percent": 11}, "r²SCAN": {"overlap_of_the_atoms'_spins": 0.94, "shells_with_the_same_sign_of_a": "7 of 7", "same_strongest_shell": true, "mean_change_in_the_largest_principal_value_percent": 19}, "PBEsol": {"overlap_of_the_atoms'_spins": 0.84, "shells_with_the_same_sign_of_a": "7 of 7", "same_strongest_shell": true, "mean_change_in_the_largest_principal_value_percent": 24}}, "host_crystal": {"space_group": "F-43m", "primitive_cell_Å": ["2.7260 -2.7260 0.0000", "-2.7260 0.0000 -2.7260", "2.7260 2.7260 0.0000"], "supercell_matrix": [[-3, -6, -3], [-3, 0, 3], [-3, 0, -3]], "nearest_image_Å": 16.4}, "run_times": ["a rough start in PBEsol or PBEsol+U, an HSE06 relaxation, and the couplings in HSE06 and then in the three other methods, and in PBEsol on a mesh, in VASP (215 atoms): 7,383 s on 32 vCPUs (AMD EPYC).", "a rough start in PBEsol or PBEsol+U and an HSE06 relaxation of the other state, in VASP (215 atoms): 2,519 s on 32 vCPUs (AMD EPYC)."]}